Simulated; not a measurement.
{"title": "Diffusion of In through ScAl, by Sc vacancies", "series": ["Guests in ScAl, on the Sc site", "In in intermetallic compounds, on a host atom's site"], "method": "Plane-wave PAW DFT in our DFT code, in a neutral periodic cell of the ideal crystal, of fixed size, at 0 K, with no zero-point energy or spin–orbit coupling. The learned potential PET-OMat-S 1.0 proposed starting structures, and gives none of the values. r²SCAN relaxed them with quicker settings: a 2×2×2 k-mesh, a smearing of 0.2 eV, coarser grids, larger cores for a host's late metals, and plane waves that fade out around 390 eV. r²SCAN's energies are single points at those structures, on a 5×5×5 mesh (interpolated from a coarser one) with that cutoff at 390 eV and a search for lower electronic and magnetic states, and are extrapolated from a smearing of 0.1 eV to none. PBEsol, RPBE and optB86b-vdW gave single points on the coarse mesh, with spin only where r²SCAN has moments and with those structures stretched to each one's own lattice, and take r²SCAN's correction for the mesh.", "search": "The potential found 11 forms and tried 62 paths between them. r²SCAN then made 11 relaxations, screened the saddles that could matter by single points, and made 7 climbing-image elastic bands, from bent starts. No saddle's vibrations were calculated. The search allows one vacancy, within 6.1 Å of the guest, and at most one host atom on a wrong site, so it leaves out clusters of vacancies. This is diffusion through the perfect lattice, while in a real film grain boundaries are often much faster.", "definitions": "The migration barrier is the highest saddle of the lowest path found on which the guest can travel without end, over the defect's lowest form. The pair has to travel as a whole, so the vacancy must also get round the guest, or leave it and come back. A binding energy is positive where the two attract. The activation energies are the highest saddle over the lone guest on its site, with and without the cost of making the vacancy, and hold at low temperature while few guests are paired. But where a vacancy costs less than the binding energy, most guests on these sites are paired in equilibrium, so the one with equilibrium vacancies counts from the pair, and equals the migration barrier. Clusters aren't allowed for. A guest that prefers another sort of site has to pay that difference too. A removed host atom goes to a reservoir at either of two limits. Each is where the host meets that pure element (hexagonal close-packed Sc; face-centred cubic Al) or, if that comes first, where the other element's vacancies cost nothing. Each method has its own limits, which are named as in r²SCAN. These are outer bounds, which ignore antisites, the host's other compounds and any that the guest would form. A relaxation volume is by how much the defect would swell a free crystal, and directions are on the conventional cell's three axes.", "known_errors": "Against measurements, the main method's activation energies with equilibrium vacancies, taken at a pure element's chemical potential or midway between the two and not at these records' narrower limits, were 51% off on average (2.25 eV, and at worst 101% too high, for Mo in MoSi₂) for 10 cases in TiC, ZrC, NbC, NiAl, MoSi₂, TiSi₂, CoSi₂ and TiN, and 9 were too high. That misses our mark for the values. The other functionals erred alike. The cell's size and the search's limits explain a part. The rest, which wasn't tested, is probably that real samples are off stoichiometry, and diffuse by clusters of defects or along boundaries. So diffusion in a real film may be many decades faster. The barrier wasn't checked apart from the other terms. In tests, a final mesh 1.6 times as dense moved 9 barriers by 0.01 eV on average (0.4% of their size, and 0.03 eV at most), and 21 vacancies' formation energies by 0.03 eV on average (1.4% of their size, and 0.13 eV at most). Cells of twice the size moved 14 barriers by 0.09 eV on average (3.0% of their size, and 0.39 eV at most), and 12 vacancies' formation energies by 0.07 eV on average (2.3% of their size, and 0.29 eV at most). VASP in our DFT code's place moved 7 barriers by 0.01 eV on average (0.3% of their size, and 0.02 eV at most), and 4 vacancies' formation energies by 0.01 eV on average (0.3% of their size, and 0.02 eV at most). The search can miss a lower path or form. Of 53 routes that a test searched again, twice as hard and with other potentials, 4 ended with a saddle or a resting form over 0.1 eV lower, and 2 with one that much higher, by up to 23% of the barrier. Binding energies are less sure in proportion. The denser mesh moved 7 of them by 0.03 eV on average (9% of their size, and 0.06 eV at most), and the larger cells moved 10 by 0.04 eV (10%, and 0.14 eV at most).", "doubts": ["Some of these results are doubtful; see the notes after them."], "host": {"name": "ScAl", "structure": "CsCl type", "space_group": "Pm-3m (221)", "r²SCAN lattice constants, Å": [3.371, 3.371, 3.371], "r²SCAN bulk modulus, GPa": 81, "supercell": "108 sites, at least 14.3 Å from their images", "formation energy, eV per atom": {"r²SCAN": -0.49, "PBEsol": -0.47, "RPBE": -0.43, "optB86b-vdW": -0.48}, "r²SCAN mean Bader charges, e": {"Sc": 1.28, "Al": -1.28}, "r²SCAN chemical potentials, in eV from the pure elements'": {"Sc-rich": {"Sc": 0.0, "Al": -0.98}, "Al-rich": {"Sc": -0.98, "Al": 0.0}}}, "values": {"migration barrier, eV": {"r²SCAN": 1.67, "PBEsol": 1.72, "RPBE": 1.38, "optB86b-vdW": 1.56}, "vacancy's formation energy, eV": {"against pure Sc": {"r²SCAN": 1.25, "PBEsol": 1.28, "RPBE": 1.04, "optB86b-vdW": 1.15}, "Sc-rich": {"r²SCAN": 1.25, "PBEsol": 1.28, "RPBE": 1.04, "optB86b-vdW": 1.15}, "Al-rich": {"r²SCAN": 0.26, "PBEsol": 0.35, "RPBE": 0.17, "optB86b-vdW": 0.2}}, "activation energy with equilibrium vacancies, eV": {"Sc-rich": {"r²SCAN": 2.59, "PBEsol": 2.71, "RPBE": 2.18, "optB86b-vdW": 2.45}, "Al-rich": {"r²SCAN": 1.67, "PBEsol": 1.77, "RPBE": 1.38, "optB86b-vdW": 1.56}}, "binding energy of the lowest pair, eV": {"r²SCAN": 0.33, "PBEsol": 0.3, "RPBE": 0.24, "optB86b-vdW": 0.25}, "activation energy at a fixed concentration of vacancies, eV": {"r²SCAN": 1.34, "PBEsol": 1.42, "RPBE": 1.14, "optB86b-vdW": 1.3}, "r²SCAN binding energy of a pair 5.84 Å apart, partly with the quicker settings, eV": 0.19, "the path's highest hop that moves the guest": {"in which": "the guest moves 2.41 Å", "its top over the lowest pair, eV": {"r²SCAN": 1.3, "PBEsol": 1.22, "RPBE": 1.13, "optB86b-vdW": 1.23}}, "directions": "That barrier is for travel in all three dimensions.", "agreement": "r²SCAN, PBEsol, RPBE and optB86b-vdW put the migration barrier from 1.38 to 1.72 eV, a spread of 20% of r²SCAN's value."}, "rates": {"about": "Each is log₁₀ of a rate in s⁻¹, as ν exp(−E/kT) with that functional's energy. ν is 3.4 THz, the frequency in a sine-shaped well of the limiting hop's r²SCAN height, length and mass. That leaves out the entropy and the number of equivalent hops, which can add two or more decades, and an error of 0.1 eV is 0.75 decades at 400 °C.", "one pair's passages over the highest saddle": {"100 °C": {"r²SCAN": -10.0, "PBEsol": -10.7, "RPBE": -6.1, "optB86b-vdW": -8.5}, "400 °C": {"r²SCAN": 0.0, "PBEsol": -0.3, "RPBE": 2.2, "optB86b-vdW": 0.9}, "800 °C": {"r²SCAN": 4.7, "PBEsol": 4.5, "RPBE": 6.1, "optB86b-vdW": 5.2}}}, "the lowest form, in r²SCAN": {"form": "The guest is on a site of Al, 0.43 Å from its centre. Empty or shared site: Sc (2.5 Å from the guest). An atom of Al (2.9 Å from the guest) stands on a site of Sc.", "guest's nearest atoms' distances, Å": {"Al": [2.9, 2.94, 2.94, 3.0, 3.61, 3.68, 3.68], "Sc": [2.92, 2.92, 2.99, 2.99, 3.06, 3.27]}, "guest's Bader charge, e": -1.16, "guest's Bader volume, Å³": 28.3, "guest's moment, μB": 0.0, "relaxation volume, Å³": -10.5, "atoms around the guest (x y z from it, Å)": "Al -1.47 -1.47 2.03; Sc 2.07 -1.45 -1.46; Sc -1.45 2.07 -1.46; Al -2.94 0.05 0.05; Al 0.05 -2.94 0.05; Sc -1.45 1.83 1.87; Sc 1.83 -1.45 1.87; Al 0.08 0.08 -3.00; Sc 1.90 1.90 -1.46; Sc 1.89 1.89 1.89"}, "the highest saddle, in r²SCAN": {"on a hop in which": "an atom of Sc moves 3.64 Å", "that atom's nearest atoms' distances, Å": {"Al": [2.7, 2.72, 2.72, 2.72, 3.48]}, "guest's nearest atoms' distances, Å": {"Al": [2.85, 2.98, 2.98, 3.03, 3.07, 3.11, 3.12, 3.12], "Sc": [3.02, 3.14, 3.14, 3.27, 3.27]}, "guest's Bader charge, e": -0.61, "guest's Bader volume, Å³": 24.8, "guest's moment, μB": 0.0, "relaxation volume, Å³": 1.4, "atoms around the guest (x y z from it, Å)": "Al -1.47 1.47 1.95; Al 1.68 1.55 1.91; Al -1.55 -1.68 1.91; Sc -0.16 0.16 -3.01; Al 1.69 -1.69 -1.86; Al 1.71 -1.71 1.88; Al -2.01 2.01 -1.25; Al 1.77 1.90 -1.73; Al -1.90 -1.77 -1.73; Sc 0.02 -3.14 0.02; Sc 3.14 -0.02 0.02; Sc -3.26 -0.07 0.23; Sc 0.07 3.26 0.23"}, "path": {"about": "Energies here are r²SCAN's with the quicker settings, over form A, which is the lowest with the final ones. These hops can be repeated without end, and each round advances the guest by 2.38 Å along [0 1 -1] on average.", "forms": {"A": {"energy, eV": 0.0, "form": "The guest is on a site of Al, 0.43 Å from its centre. Empty or shared site: Sc (2.5 Å from the guest). An atom of Al (2.9 Å from the guest) stands on a site of Sc."}, "B": {"energy, eV": 0.14, "form": "The guest is on a site of Sc, 0.05 Å from its centre. Empty site: Sc (5.8 Å from the guest)."}, "C": {"energy, eV": 0.31, "form": "The guest is on a site of Sc, 0.08 Å from its centre. Empty site: Sc (4.7 Å from the guest)."}, "D": {"energy, eV": 0.88, "form": "The guest is on a site of Sc, 0.09 Å from its centre. Empty or shared site: Al (2.8 Å from the guest). An atom of Al (4.3 Å from the guest) stands on a site of Sc."}, "E": {"energy, eV": 0.36, "form": "The guest is on a site of Al, 0.43 Å from its centre. Empty or shared site: Sc (2.5 Å from the guest). An atom of Al (3.1 Å from the guest) stands on a site of Sc."}}, "hops": [{"from": "B", "to": "C", "in which": "an atom of Sc moves 3.64 Å", "top, eV": 1.59}, {"from": "C", "to": "D", "in which": "an atom of Al moves 1.98 Å", "top, eV": 0.95}, {"from": "D", "to": "E", "in which": "the guest moves 2.41 Å", "top, eV": 1.29}, {"from": "E", "to": "E", "in which": "an atom of Al moves 2.58 Å and an atom of Al moves 2.58 Å", "top, eV": 1.34}, {"from": "E", "to": "D", "in which": "the guest moves 2.41 Å", "top, eV": 1.29}, {"from": "D", "to": "C", "in which": "an atom of Al moves 1.98 Å", "top, eV": 0.95}, {"from": "C", "to": "B", "in which": "an atom of Sc moves 3.64 Å", "top, eV": 1.59}]}, "notes_on_the_results": {"doubts": ["With the highest saddle the whole cell distorts (its far half by 0.17 Å), so that energy may depend much on the cell's size.", "A host atom's hop limits the path, and atoms can take wrong sites well under its top. Cycles with two host atoms on wrong sites weren't tried, so the barrier is an upper bound.", "The host's atoms are arranged otherwise in the lowest pair than round the lone vacancy. The other methods take r²SCAN's choice for each, which may itself make their binding energies differ."]}, "run_times": ["r²SCAN relaxation of the perfect supercell, in our DFT code (108 atoms): 83 s on 16 vCPUs (AMD EPYC).", "r²SCAN single points at the full cutoff, on the fine mesh with a search for lower electronic states, and on the coarse mesh, in our DFT code, 8 runs (107 to 108 atoms): 26 to 32 s each on one H100.", "single points in PBEsol, RPBE, optB86b-vdW, in our DFT code, 4 runs (107 to 108 atoms): 11 to 28 s each on one H100.", "relaxations of a reference crystal or molecule in each functional, in our DFT code, 8 runs (1 to 2 atoms): 5 to 25 s each on 8 vCPUs (AMD EPYC, Intel Xeon).", "a search for forms and paths with the learned potential PET-OMat-S 1.0, which only proposes structures (107 atoms): 643 s on 8 vCPUs (AMD EPYC).", "a stretch of the search for the lowest path, which is many r²SCAN relaxations and elastic bands, in our DFT code (107 atoms): 134 s on one H100.", "a search for single sites' forms with the learned potential PET-OMat-S 1.0, which only proposes structures, 2 runs (107 to 108 atoms): 50 to 115 s each on 4 vCPUs (AMD EPYC, Intel Xeon).", "r²SCAN relaxations of one site, in our DFT code, 2 runs (107 to 108 atoms): 85 to 159 s each on 8 vCPUs (AMD EPYC, AMD EPYC 9755)."]}